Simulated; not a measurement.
{"formula": "HfPtSn", "space_group": "F-43m", "property": "Bader charges", "method": {"name": "r²SCAN, with Bader's analysis of the density", "program": "our DFT code", "known_error": "In our tests on over 100 crystals, our DFT code's and VASP's mean charges of an element differed by 0.01 e in the median, and by about 0.3 e at most, in perchlorates, where our DFT code's match a calculation with all the electrons."}, "notes": ["A Bader charge is not an oxidation state: in a salt it's usually smaller, and in an alloy it also counts how the atoms share the space.", "Our own script averages the atoms' charges, and gives any maximum of the density on a bond between two like atoms of a non-metal or metalloid to those atoms.", "The values leave out spin–orbit coupling.", "The remaining notes are on the crystal's structure and ground state.", "In an intermetallic compound, boride, carbide or silicide of a transition metal, the gap in r²SCAN can be too wide as well as too narrow.", "With spin–orbit coupling a gap in r²SCAN is usually too narrow, so it needn't be nearer the real one than the gap without."], "structure": {"cell": {"a": 6.344}, "sites": [["Hf", "4a", 0, 0, 0], ["Pt", "4c", 0.25, 0.25, 0.25], ["Sn", "4b", 0.5, 0.5, 0.5]], "relaxed_in": "r²SCAN", "starting_structure": "a calculated one from the Open Quantum Materials Database"}, "values": {"mean_charges_e": {"Hf": 1.81, "Pt": -2.01, "Sn": 0.19}, "mean_basin_volumes_Å3": {"Hf": 14.7, "Pt": 26.8, "Sn": 22.3}}, "ground_state": {"method": "r²SCAN", "program": "our DFT code", "energy_above_hull_meV_per_atom": 0, "magnetic_order": "none"}, "run_times": {"this_property": ["Our DFT code, r²SCAN single point with Bader charges (3 atoms, 9×9×9 k-mesh): 8 s on 4 vCPUs (AMD EPYC)."]}}